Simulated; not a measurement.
{"formula": "CsBaPSe4", "space_group": "P2_1/m", "property": "refractive index and optical absorption", "method": {"name": "r²SCAN+rVV10 by independent particles, moved to HSE06's gap, without excitons, local fields, phonons or spin–orbit coupling", "program": "dft", "known_error": "In our tests on 54 crystals with direct gaps over 1.2 eV, it missed the refractive index measured below the gap by 3% on average, while Abbe numbers were about a quarter too high, and absorption near the edge was often only half the measured."}, "notes": ["Local fields, which are strong in a molecule or a molecular ion, would lower the index most along its bonds, and can halve the birefringence.", "The onsets share the error of HSE06's gap. In our tests on 150 semiconductors to which it gave 1 to 4 eV, HSE06 missed the measured gap by 0.3 eV on average, and was up to about 1 eV too narrow in ionic ones.", "Coordinates of k are in the reciprocal axes of the conventional cell.", "The remaining notes are on the crystal's structure and ground state.", "The gap in r²SCAN+rVV10 is typically 20 to 30% too narrow, by our tests."], "values": {"refractive_index_at_long_wavelengths": 2.21, "electronic_permittivity": 4.87, "refractive_index_at_589_nm": 2.33, "refractive_index_at_589_nm_by_polarisation": {"at 50° from c": 2.27, "at 30° from a": 2.35, "along b": 2.38}, "birefringence_at_long_wavelengths": 0.07, "birefringence_at_589_nm": 0.119, "abbe_number": null, "onset_of_direct_absorption_at_1_per_μm_eV": 2.7, "onset_above_band_gap_eV": 0.37, "onset_of_direct_absorption_at_10_per_μm_eV": 3.51, "direct_absorption_at_589_nm_per_μm": 0, "efficiency_of_an_ideal_solar_cell_0.5_μm_thick_by_direct_absorption_percent": 8.6}, "structure": {"cell": {"a": 6.774, "b": 7.143, "c": 10.049, "beta": 110.01}, "sites": [["Cs", "2e", 0.1753, 0.25, 0.4094], ["Ba", "2e", 0.2823, 0.25, 0.9672], ["P", "2e", 0.6651, 0.25, 0.7902], ["Se", "2e", 0.8272, 0.25, 0.0256], ["Se", "2e", 0.8845, 0.25, 0.6739], ["Se", "4f", 0.4647, -0.0011, 0.7414]], "relaxed_in": "r²SCAN+rVV10", "starting_structure": "a calculated one from the Open Quantum Materials Database"}, "ground_state": {"method": "r²SCAN+rVV10", "program": "dft", "energy_above_hull_meV_per_atom": 0, "magnetic_order": "none"}, "notes_on_the_results": {"notes": ["Every transition is moved up by 0.60 eV, which makes the least direct gap 2.33 eV, as in HSE06. That is also its band gap.", "The transition across r²SCAN+rVV10's least direct gap, at the zone-boundary point k = (0.5, 0, 0), is weak: its Kane energy 2|p|²/m is 0.01 eV, as a mean over polarisations. The first transition at that point whose mean Kane energy is 1 eV or more lies 1.63 eV higher.", "Direct absorption that is under 1 per μm, but can still matter in a thick piece, begins at the least direct gap of 2.33 eV.", "Some polarisation reaches 1 per μm at 2.57 eV, and at 3.03 eV all of them do, a spread of 0.46 eV. The first polarisation lies along b and the last at 31° from a, 90° apart.", "Up to 9 eV, the mean ε₂, smoothed by 0.1 eV, has a peak of 8.2 at 7.4 eV.", "The mean index rises by 0.1324 from 656 to 486 nm, for an Abbe number of 10.1, which doesn't count, since the crystal absorbs at or near those wavelengths.", "Sunlight (AM1.5G) offers 8.4 mA/cm² above the band gap of 2.33 eV, of which a film 500 nm thick on a mirror, with no reflection at its front, absorbs 4.6. With only the radiative loss of a perfect absorber with that gap, a film's efficiency would be 8.6%."]}, "run_times": {"this_property": ["HSE06 single point with band energies (14 atoms, 24 k-points, bands at 4 k-points): 29 s on 16 vCPUs (Intel Xeon).", "r²SCAN+rVV10 single point with independent-particle optics (14 atoms, 36 k-points, 177 bands, k·p interpolation between the k-points): 1.9 min on 4 vCPUs (Intel Xeon).", "r²SCAN+rVV10 single point with independent-particle optics (14 atoms, 36 k-points, 1 k-point for the optics, 38 empty bands): 61 s on 4 vCPUs (Intel Xeon).", "Together these used 20 vCPU-minutes."]}}